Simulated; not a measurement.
{"formula": "Ca2Mg5Si8O22F2", "space_group": "C2/m", "property": "effective masses", "method": {"name": "r²SCAN without spin–orbit coupling or phonons, as the bare bands' conductivity masses, averaged over each edge's carriers at 300 K", "program": "The DFT code and BoltzTraP2 26.3.1", "known_error": "We have no test on bands as narrow as its holes', whose masses depend strongly on the functional, and whose real carriers often hop as small polarons, while in our tests the electrons' masses of 12 semiconductors were 8% off HSE06's."}, "notes": ["A carrier's mass is the harmonic mean over directions.", "The distance to the next band is the least at one k-point, among the states within 0.1 eV of the edge.", "Values are capped at 50 mₑ. A heavier mass is only rough, and the interpolation's noise can make it far too light.", "The remaining notes are on the crystal's structure and ground state.", "The gap in r²SCAN is typically 20 to 30% too narrow, by our tests."], "structure": {"cell": {"a": 9.82, "b": 17.998, "c": 5.268, "beta": 104.65}, "sites": [["Ca", "4g", 0, 0.2779, 0], ["Mg", "2c", 0, 0, 0.5], ["Mg", "4g", 0, 0.0883, 0], ["Mg", "4h", 0, 0.1762, 0.5], ["Si", "8j", 0.2111, 0.3289, 0.6957], ["Si", "8j", 0.218, 0.4163, 0.2029], ["O", "4i", 0.3405, 0, 0.7926], ["O", "8j", 0.1124, 0.0848, 0.718], ["O", "8j", 0.1185, 0.1698, 0.2244], ["O", "8j", 0.1354, 0.2512, 0.7081], ["O", "8j", 0.1527, 0.3647, 0.3989], ["O", "8j", 0.1551, 0.3807, 0.9117], ["F", "4i", 0.1017, 0, 0.2121]], "relaxed_in": "r²SCAN", "starting_structure": "a measured one from the Crystallography Open Database"}, "values": {"electron_mass_mₑ": 0.48, "electron_masses_by_direction_mₑ": {"at 8° from the normal to the ab plane": 0.46, "along b": 0.48, "at 8° from a": 0.51}, "electron_density_of_states_mass_mₑ": 0.48, "effective_density_of_conduction_states_at_300_K_per_cm3": 8.3e+18, "conduction_bottom_at": "Γ", "distance_to_the_next_conduction_band_eV": 1.51, "hole_mass_mₑ": 4.4, "hole_masses_by_direction_mₑ": {"at 27° from the normal to the ab plane": 1.7, "at 2° from [10−1]": 11, "along b": "over 50"}, "hole_density_of_states_mass_mₑ": 6.3, "effective_density_of_valence_states_at_300_K_per_cm3": 4e+20, "valence_top_at": "Γ", "distance_to_the_next_valence_band_eV": 0.05}, "ground_state": {"method": "r²SCAN", "program": "dft", "energy_above_hull_meV_per_atom": 0, "magnetic_order": "none"}, "notes_on_the_results": {"notes": ["Holes, whose edge lies at Γ: 1.72 mₑ at 27° from the normal to the ab plane, 10.6 at 2° from [10−1] and 230 along b, with a harmonic mean of 4.42. Their density-of-states mass, with all bands and valleys, is 6.33 mₑ. At the edge's own wavevector, the next band lies 0.23 eV lower. Among the states within 0.1 eV of the edge, that vertical distance falls to about 0.05 eV."]}, "run_times": {"this_property": ["r²SCAN single point with band energies, 5 runs (39 atoms, 24 k-points): from 22 s (bands at 52 k-points) to 74 s (bands at 320 k-points) on 16 vCPUs (AMD EPYC), summing to 3.9 min.", "BoltzTraP2, band interpolation and Boltzmann transport (39 atoms, 7 bands, 567 irreducible k-points): 5 s on 4 vCPUs (AMD EPYC).", "Together these used 63 vCPU-minutes."]}}